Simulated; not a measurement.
{"formula": "URuB4", "space_group": "Cmmm", "property": "vacancy", "of": {"defect": "Ru vacancy", "charge": 0}, "method": {"name": "r²SCAN supercell, relaxed in a fixed cell", "program": "dft", "known_error": "In 25 pure metals the vacancy's energy was 0.3 eV from the measured one on average and up to 1.1 eV off; no alloy or metallic compound was checked, and of magnetic compounds only two oxides, whose O vacancies were 0.3 and 0.9 eV too high."}, "notes": ["It is in an antiferromagnetic supercell of 96 atoms that repeats every 9.3 Å.", "In the compound the chemical potential of Ru is at most its element's, and wherever it is lower, the vacancy costs less by as much.", "The values leave out spin–orbit coupling.", "The remaining notes are on the crystal's structure and ground state.", "A partly filled 5f shell has several states in r²SCAN, and a calculation can end in one that is up to 0.1 eV per atom above the lowest, with another gap and another ranking of the magnetic orders. In our tests, r²SCAN's volumes for metals with moments on uranium ran from 4% too small to 7% too large.", "DFT can miss strong correlation in the 5f bands of uranium, so the real states at the Fermi level may be quite different.", "r²SCAN can give a metal moments that are too large, or that the real one lacks, and can choose the wrong order."], "caution": "Some of these results are doubtful; see the notes after them.", "values": {"formation_energy_with_its_atom_put_in_its_element_eV": 2.19, "the_same_with_no_atom_moved_eV": 2.43, "element_as": "hcp Ru (space group P6_3/mmc)", "change_of_net_moment_muB": 0.5}, "structure": {"cell": {"a": 7.338, "b": 9.428, "c": 3.54}, "sites": [["U", "4i", 0, 0.2004, 0], ["Ru", "4g", 0.3125, 0, 0], ["B", "4h", 0.1223, 0, 0.5], ["B", "4j", 0, 0.4081, 0.5], ["B", "8q", 0.2234, 0.3416, 0.5]], "relaxed_in": "r²SCAN", "starting_structure": "a calculated one from the Materials Project"}, "ground_state": {"method": "r²SCAN", "program": "dft", "energy_above_hull_meV_per_atom": 0, "magnetic_order": "antiferromagnetic"}, "notes_on_the_results": {"notes": ["Relaxing moves the nearest atoms: 10 B by 0.01 Å inwards on average.", "A learned potential (PET-OMat) gave DFT its first guess, and found no other low minimum by pushing the atoms around this vacancy.", "The supercell may have ended in another state of the 5f electrons than the perfect crystal, which would shift this energy.", "The remaining notes are on the crystal's structure and ground state.", "The ground state's moments on uranium are the spins alone, without the orbital moments that spin–orbit coupling brings. The real moments on uranium, and their order, may be quite different, and in many such metals they vanish."]}, "run_times": {"this_property": ["The learned potential PET-OMat, relaxations of a supercell with a vacancy (95 atoms, 1 defect position): 27 s on 16 vCPUs (AMD EPYC).", "r²SCAN relaxation in a fixed cell, 2 runs (18 k-points, spin-polarised): 2.9 min (96 atoms, 4 steps) and 3.4 min (95 atoms, 5 steps) on 16 vCPUs (Intel Xeon).", "r²SCAN single point, 4 runs (spin-polarised): from 13 s (24 atoms, 72 k-points) to 17 min (95 atoms, 144 k-points) on 16 vCPUs (Intel Xeon), summing to 20 min.", "Together these used 7.1 vCPU-hours.", "Its runs, timed or not, include those on the perfect crystal, but not any shared ones behind its element's energy."]}}